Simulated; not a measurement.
{"series": "Ions by the loss of H from AlHₙ(AsH3), in the gas", "what_changes": "the number of H ligands, n", "about": "These values are gathered from the members' own records, and the series may have further members that aren't given here. A pair of members is compared in the methods that have both. The methods disagree on it if two put it in opposite orders, each by more than any stated margin, and it's otherwise too close to tell if one is within that margin. Signs are counted likewise. A percentage is null where the mean size is within the margin. Agreement between methods doesn't show that they're right.", "quantities": [{"quantity": "the threshold at 0 K of dissociative attachment, with the electron on what is lost, in eV"}, {"quantity": "the threshold at 0 K of dissociative ionisation, in eV", "methods_and_checks": ["A threshold is the least energy that an electron has to bring for the parts at rest, with no barrier or resonance calculated, and a negative one means that the step gives out energy. Single points in PySCF, in a triple-zeta basis with diffuse functions (quadruple zeta for CCSD(T)), on ωB97X-D3(BJ) structures, with a shared spin–orbit shift and, unless the value is vertical, zero-point energy. A member may never have been made. Each ion has the lowest form that any start reached. Other isomers weren't searched for, and may lie lower. The check that follows covers only the members that are marked as within it. On 16 measured thresholds of dissociative ionisation (of halomethanes, three hydrides and three carbonyls), ωB97M-V is off by a mean of 0.25 eV (2.1%), which passes the limit of 3% that was set beforehand, as do its trends."], "members": [{"member": "e⁻ + AlH(AsH3) → Al(AsH3)⁺ + H + 2 e⁻", "ωB97M-V": 8.28, "PBE0-D3(BJ)": 8.37, "r²SCAN-D4": 8.5, "B2GP-PLYP-D3(BJ)": 8.25, "CCSD(T)": 8.45}, {"member": "e⁻ + AlH2(AsH3) → AlH(AsH3)⁺ + H + 2 e⁻", "ωB97M-V": 9.27, "PBE0-D3(BJ)": 9.28, "r²SCAN-D4": 9.4, "B2GP-PLYP-D3(BJ)": 9.19, "CCSD(T)": 9.37}, {"member": "e⁻ + AlH3(AsH3) → AlH2(AsH3)⁺ + H + 2 e⁻", "ωB97M-V": 9.5, "PBE0-D3(BJ)": 9.42, "r²SCAN-D4": 9.52, "B2GP-PLYP-D3(BJ)": 9.38, "CCSD(T)": 9.51}], "agreement": {"margin": 0.05, "all methods": {"on_each_member's_sign": {"agree": 3, "disagree": 0}, "on_each_pair's_order": {"agree": 3, "disagree": 0}}, "PBE0-D3(BJ) against ωB97M-V": {"on_each_member's_sign": {"agree": 3, "disagree": 0}, "on_each_pair's_order": {"agree": 3, "disagree": 0}, "mean_difference": 0.00667, "mean_absolute_difference_as_percent_of_the_mean_size": 0.7, "mean_absolute_difference_in_changes_between_members_as_percent_of_their_mean_size": 13.9}, "r²SCAN-D4 against ωB97M-V": {"on_each_member's_sign": {"agree": 3, "disagree": 0}, "on_each_pair's_order": {"agree": 3, "disagree": 0}, "mean_difference": 0.123, "mean_absolute_difference_as_percent_of_the_mean_size": 1.4, "mean_absolute_difference_in_changes_between_members_as_percent_of_their_mean_size": 16.4}, "B2GP-PLYP-D3(BJ) against ωB97M-V": {"on_each_member's_sign": {"agree": 3, "disagree": 0}, "on_each_pair's_order": {"agree": 3, "disagree": 0}, "mean_difference": -0.0767, "mean_absolute_difference_as_percent_of_the_mean_size": 0.9, "mean_absolute_difference_in_changes_between_members_as_percent_of_their_mean_size": 7.4}, "CCSD(T) against ωB97M-V": {"on_each_member's_sign": {"agree": 3, "disagree": 0}, "on_each_pair's_order": {"agree": 3, "disagree": 0}, "mean_difference": 0.0933, "mean_absolute_difference_as_percent_of_the_mean_size": 1.0, "mean_absolute_difference_in_changes_between_members_as_percent_of_their_mean_size": 13.1}}}, {"quantity": "the threshold at 0 K of dissociative attachment, with the electron on what remains, in eV"}]}